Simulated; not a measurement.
{"formula": "AcCuMgSe3", "space_group": "P2_1/m", "property": "electric field gradients and quadrupole couplings", "method": {"name": "r²SCAN", "program": "dft", "known_error": "In our tests on 74 crystals, 83 quadrupole couplings of various elements lay typically 10% from the measured ones, and within 25% four times in five, though small ones can be far off."}, "notes": ["The gradients are for atoms at rest. Vzz is the tensor's principal value of largest size. A coupling is the size of eQVzz/h, for the isotope's tabulated quadrupole moment Q (Stone, IAEA, INDC(NDS)-0833, 2021). A site's number counts its element's sites in the structure's order.", "We haven't compared a gradient at Ac with measurement, so the known error doesn't cover it.", "The values leave out spin–orbit coupling.", "The remaining notes are on the crystal's structure and ground state.", "r²SCAN puts Cu's and Ag's filled d levels too high, so such a compound's gap is typically 0.6 to 1.1 eV too narrow, and can close."], "caution": "Some of these results are doubtful; see the notes after them.", "values": {"sites": {"Cu": {"Vzz_1e21_V_per_m2": 1.42, "asymmetry": 0.51, "Vzz_axis": "at 25° to its shortest bond (to Se)", "isotope": "63Cu", "quadrupole_coupling_size_MHz": 7.58, "highest_NQR_line_MHz": 3.95}, "Mg": {"Vzz_1e21_V_per_m2": -0.67, "asymmetry": 0.34, "isotope": "25Mg", "quadrupole_coupling_size_MHz": 3.2, "highest_NQR_line_MHz": 0.94}, "Ac": {"Vzz_1e21_V_per_m2": 12.5, "asymmetry": 0.42}, "Se1": {"Vzz_1e21_V_per_m2": 4.63, "asymmetry": 0.31}, "Se2": {"Vzz_1e21_V_per_m2": -3.54, "asymmetry": 0.4}, "Se3": {"Vzz_1e21_V_per_m2": -9.25, "asymmetry": 0.81}}}, "structure": {"cell": {"a": 8.222, "b": 4.1, "c": 8.857, "beta": 103.87}, "sites": [["Cu", "2e", 0.0731, 0.25, 0.0768], ["Mg", "2e", 0.6608, 0.25, 0.6508], ["Ac", "2e", 0.1903, 0.25, 0.7433], ["Se", "2e", 0.1067, 0.25, 0.3626], ["Se", "2e", 0.5611, 0.25, 0.3409], ["Se", "2e", 0.7657, 0.25, 0.971]], "relaxed_in": "r²SCAN", "starting_structure": "a calculated one from the Alexandria database"}, "ground_state": {"method": "r²SCAN", "program": "dft", "energy_above_hull_meV_per_atom": 16, "magnetic_order": "none"}, "notes_on_the_results": {"notes": ["By Löwdin's projections, Cu's d orbitals hold 9.81 electrons, and dxy + dx²−y² − (dxz + dyz)/2 − dz² is +0.01, with z along the axis of Vzz. These counts move charge from anions to cations, so they compare only between sites with like neighbours, and to about 0.03 electron. A positive imbalance makes Vzz more positive, but uneven p orbitals, which aren't counted, often outweigh it.", "Where the asymmetry is near 1, Vzz's sign and axis say little."]}, "run_times": {"this_property": ["r²SCAN single point with electric field gradients (12 atoms, 144 k-points): 72 s on 4 vCPUs (Intel Xeon).", "r²SCAN single point (12 atoms, 144 k-points): 90 s on 4 vCPUs (Intel Xeon).", "Together these used 11 vCPU-minutes."]}}